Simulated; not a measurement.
{"formula": "P4O6S4", "space_group": "I-4c2", "property": "refractive index and optical absorption", "method": {"name": "r²SCAN+rVV10 by independent particles, moved to HSE06's gap, without excitons, local fields, phonons or spin–orbit coupling", "program": "dft", "known_error": "In our tests on three crystals of molecules or rare-gas atoms the refractive index was 6 to 9% too high, partly because their relaxed cells are denser than the measured ones."}, "notes": ["The onsets rest on HSE06's gap, which is too narrow in such crystals, and leave out excitons, which lower a real edge and so take back much of that error, or reverse it. In our two tests, that gap lay 0.3 and 0.4 eV above the measured edge of absorption.", "Coordinates of k are in the reciprocal axes of the conventional cell.", "The remaining notes are on the crystal's structure and ground state.", "In a crystal of molecules, the gap in r²SCAN+rVV10 was typically 35 to 45% narrower than by G₀W₀ in our tests."], "values": {"refractive_index_at_long_wavelengths": 1.81, "electronic_permittivity": 3.26, "refractive_index_at_589_nm": 1.84, "refractive_index_at_589_nm_by_polarisation": {"across c": 1.84, "along c": 1.85}, "birefringence_at_long_wavelengths": 0.004, "birefringence_at_589_nm": 0.005, "abbe_number": 31, "onset_of_direct_absorption_at_1_per_μm_eV": 5.29, "onset_above_band_gap_eV": 0.1, "onset_of_direct_absorption_at_10_per_μm_eV": 5.64, "direct_absorption_at_589_nm_per_μm": 0, "efficiency_of_an_ideal_solar_cell_0.5_μm_thick_by_direct_absorption_percent": 0.0}, "structure": {"cell": {"a": 8.863, "c": 13.517}, "sites": [["P", "16i", 0.0498, 0.1535, 0.0749], ["O", "8f", 0, 0, 0.1312], ["O", "16i", 0.089, 0.1779, 0.499], ["S", "16i", 0.1015, 0.318, 0.1543]], "relaxed_in": "r²SCAN+rVV10", "starting_structure": "a measured one from the Crystallography Open Database"}, "ground_state": {"method": "r²SCAN+rVV10", "program": "dft", "energy_above_hull_meV_per_atom": 29, "magnetic_order": "none"}, "notes_on_the_results": {"notes": ["Every transition is moved up by 0.78 eV, which makes the least direct gap 5.19 eV, as in HSE06. That is also its band gap.", "The transition across r²SCAN+rVV10's least direct gap, at the zone-boundary point k = (0, 0, 1), is weak: its Kane energy 2|p|²/m is 0.33 eV, as a mean over polarisations (0.50 across c and 0.00 along c). Several states lie at each end, and the Kane energy is summed over those at one end. The first transition at that point whose mean Kane energy is 1 eV or more lies 0.50 eV higher.", "Some polarisation reaches 1 per μm at 5.25 eV, and at 5.40 eV all of them do, a spread of 0.15 eV. By axis, it is first reached at 5.25 eV across c and 5.40 eV along c.", "Up to 12 eV, the mean ε₂, smoothed by 0.1 eV, has peaks of 4.8 at 6.6 eV, 3.9 at 9.0 eV and 3.8 at 11.2 eV.", "The remaining notes are on the crystal's structure and ground state.", "Its volume ends 6% smaller than in the measured structure from which it began. The calculation leaves out thermal and zero-point expansion."]}, "run_times": {"this_property": ["HSE06 single point with band energies (28 atoms, 16 k-points, bands at 2 k-points): 37 s on 16 vCPUs (AMD EPYC).", "r²SCAN+rVV10 single point with independent-particle optics (28 atoms, 32 k-points, 184 bands, k·p interpolation between the k-points): 89 s on 4 vCPUs (AMD EPYC).", "r²SCAN+rVV10 single point with independent-particle optics (28 atoms, 32 k-points, 1 k-point for the optics, 56 empty bands): 93 s on 4 vCPUs (AMD EPYC).", "Together these used 22 vCPU-minutes."]}}